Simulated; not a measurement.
{"formula": "Pd4SnGe", "space_group": "Pnma", "property": "relaxed structure and formation energy", "method": {"name": "r²SCAN", "program": "dft", "known_error": "On alloys and other crystals with few anions or none in our tests, it missed measured formation enthalpies by 0.05 eV per atom and volumes by 1.5% on average. Its competing phases and elements may have used any of our builds. Put on one zero, their energies agreed within 0.13 meV per atom in nine of ten, but about one magnetic run in fifty ended in another state."}, "notes": ["A learned potential took the relaxation's first steps, and DFT finished it. No distortion of lower symmetry was looked for, except any that an order of spins or orbitals brings, so the crystal may be unstable against one.", "The values with spin–orbit coupling rest on a further run, with no atom moved. All the others leave it out.", "The hull is built from a list of measured and predicted phases of these elements, in the same method. Most of those were relaxed by a learned potential and then loosely by DFT, which in a few left the potential's cell as it was.", "In our tests the cohesive energies of 22 transition metals missed by 0.4 eV per atom on average, and a compound carries its elements' errors in proportion.", "The states at the Fermi level are averaged over about 0.1 eV.", "A label such as Pd1 counts that element's sites, in the structure's order.", "The formation energy is relative to fcc Pd (ferromagnetic in r²SCAN, unlike the real metal; the moments lower that metal by about 10 meV per Pd atom), grey Sn and diamond Ge.", "Our list of phases has no other structure of this formula, so none was compared.", "r²SCAN puts grey tin, the reference for Sn, about 0.1 eV per atom too far below white tin, the metal (against the real difference in Mehl et al., arXiv:2010.07168). So a metal's formation energy can be about 0.1 eV too high for each Sn atom, as our fit to measured intermetallics also finds, with a wide scatter. That changes its energy above the hull only where elemental Sn is a competing phase."], "structure": {"cell": {"a": 6.892, "b": 3.487, "c": 16.105}, "sites": [["Pd", "4c", 0.0107, 0.25, 0.0664], ["Pd", "4c", 0.0529, 0.25, 0.7931], ["Pd", "4c", 0.1295, 0.25, 0.5511], ["Pd", "4c", 0.1277, 0.25, 0.3452], ["Sn", "4c", 0.2578, 0.25, 0.1885], ["Ge", "4c", 0.2517, 0.25, 0.9436]], "relaxed_in": "r²SCAN", "before_relaxation": {"source": "a calculated one from the Alexandria database", "space_group": "Pnma", "cell": {"a": 6.992, "b": 3.471, "c": 16.321}, "sites": [["Pd", "4c", 0.0137, 0.25, 0.0666], ["Pd", "4c", 0.0497, 0.25, 0.7931], ["Pd", "4c", 0.1269, 0.25, 0.5519], ["Pd", "4c", 0.1299, 0.25, 0.3442], ["Sn", "4c", 0.261, 0.25, 0.1881], ["Ge", "4c", 0.2511, 0.25, 0.9441]]}}, "values": {"formation_energy_eV_per_atom": -0.529, "energy_above_hull_meV_per_atom": 11, "cohesive_energy_eV_per_atom": 4.45, "band_gap_eV": 0.0, "states_at_fermi_level_per_eV_per_atom": 0.2, "unenhanced_sommerfeld_coefficient_mJ_per_K2_per_mol_of_atoms": 0.46, "density_g_per_cm3": 10.59, "volume_Å3_per_atom": 16.13, "magnetic_order": "none", "formation_energy_with_spin_orbit_eV_per_atom": -0.523, "band_gap_with_spin_orbit_eV": 0.0, "states_at_fermi_level_with_spin_orbit_per_eV_per_atom": 0.2, "dimensions_of_bonding": 3, "is_polar": false, "nearest_neighbours_Å": {"Pd–Ge": 2.5, "Pd–Sn": 2.6}, "neighbours": {"Pd1": "3 Ge (2 at 2.52 and 1 at 2.58 Å), 1 Sn at 2.60 Å and 7 Pd at 2.76 to 3.04 Å", "Pd2": "4 Sn (2 at 2.75 and 2 at 2.78 Å), 1 Ge at 2.78 Å and 6 Pd (2 at 2.89, 2 at 2.93 and 2 at 3.09 Å)", "Pd3": "3 Ge (2 at 2.59 and 1 at 2.60 Å), 2 Sn at 2.92 Å and 6 Pd (2 at 2.99, 2 at 3.00 and 2 at 3.04 Å)", "Pd4": "2 Ge at 2.50 Å, 2 Sn at 2.61 and 2.68 Å and 7 Pd (2 at 2.93, 3 at 3.00 and 2 at 3.09 Å)", "Sn": "9 Pd at 2.60 to 2.92 Å", "Ge": "9 Pd at 2.50 to 2.78 Å"}, "shortest_distances_of_other_pairs_Å": {"Sn–Sn": 3.49, "Ge–Ge": 3.49, "Sn–Ge": 3.94}, "lowest_mixture_of_other_formulas": [{"formula": "Pd6Sn2Ge", "space_group": "P-62m", "share_of_atoms": 0.75, "formation_energy_eV_per_atom": -0.546, "structure_is_from": "OQMD"}, {"formula": "Pd2Ge", "space_group": "P-62m", "share_of_atoms": 0.25, "formation_energy_eV_per_atom": -0.522, "structure_is_from": "the Materials Project"}], "energy_above_that_mixture_meV_per_atom": 11}, "notes_on_the_results": {"notes": ["The relaxed crystal is itself among the listed phases, one from Alexandria.", "No lower state came from starting with parallel spins."]}, "run_times": {"relaxation_and_ground_state": ["The learned potential PET-MAD, first guess at the structure, which DFT may not use (24 atoms): 15 s on 4 vCPUs (AMD EPYC).", "r²SCAN single point, 2 runs (24 atoms): 29 s (30 k-points, spin-polarised) and 58 s (100 k-points, light settings) on 4 vCPUs.", "r²SCAN single point, 3 runs (24 atoms): from 13 s (252 k-points) to 38 s (100 k-points, spin-polarised, light settings) on 16 vCPUs, summing to 88 s.", "r²SCAN relaxation, 2 runs (24 atoms, 6 steps): 14 s (108 k-points) and 27 s (252 k-points) on 16 vCPUs (AMD EPYC).", "r²SCAN single point with band energies (24 atoms, 120 k-points, bands at 142 k-points): 73 s on 16 vCPUs (Intel Xeon).", "r²SCAN single point with density of states (24 atoms, 72 k-points, 576-point k-mesh for the density of states): 17 s on 16 vCPUs (AMD EPYC).", "r²SCAN+SOC single point with density of states (24 atoms, 72 k-points, 576-point k-mesh for the density of states): 2.5 min on 16 vCPUs (Intel Xeon).", "Together these used 1.8 vCPU-hours."]}}